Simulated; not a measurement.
{"formula": "LaCuHf2N4", "space_group": "Cmcm", "property": "point defect", "of": {"defect": "Cu on Hf's site"}, "method": {"name": "r²SCAN supercell at one k-point, searched from several starting structures in PBEsol, relaxed in VASP, given its energies by single points in our DFT code, corrected for its size, and set against HSE06's band edges", "program": "VASP 6.6.1 for the supercells' structures, with our DFT code for their energies, our DFT code for the band edges and the permittivity, and pydefect 0.10.1 for the correction", "known_error": "This sort of defect wasn't checked systematically, but donors' levels deeper than 0.1 eV were 0.4 eV from measured ones on average, and anion vacancies' 0.6 eV; formation energies were 0.5 eV off for Schottky and Frenkel pairs, nearly all in halides, and a like calculation of neutral oxygen vacancies was 0.8 eV off. All those tests but the oxygen vacancies' had VASP's energies for the supercells, and not our DFT code's. The cells weren't relaxed again in our DFT code, which would usually change the energies only slightly."}, "notes": ["Where Cu has a partly filled d or f shell, its levels are less sure, since r²SCAN misplaces such a shell.", "Each charge's spin was chosen at a k-point that splits degenerate levels, and in PBEsol unless another came close there, so a higher one may be the true one. Only the nearest neighbours are listed, so longer bonds may be left out."], "caution": "Some of these results are doubtful; see the notes after them.", "values": {"host_band_gap_eV": 1.01, "stable_charges": null, "transition_levels": [{"charges": "0/-1", "above_valence_band_eV": null, "below_conduction_band_eV": null}, {"charges": "-1/-2", "above_valence_band_eV": null, "below_conduction_band_eV": null}, {"charges": "-2/-3", "above_valence_band_eV": null, "below_conduction_band_eV": null}], "formation_energy_with_fermi_level_at_valence_band_top_eV": {"0": null, "-1": null, "-2": 3.74, "-3": 4.57}, "formation_energy_with_fermi_level_in_mid_gap_eV": 2.73, "growth_for_these_energies": {"chemical_potentials_from_elements_at_0_K_eV": {"Cu": 0.0, "Hf": -4.55}, "in_equilibrium_with": ["the phases into which the crystal would decompose, in its place", "elemental Cu", "solid LaN₂ from OQMD", "solid LaHf₃N₅ from our own calculations", "solid LaN from our own calculations"]}, "unpaired_electrons": {"-1": 0, "-2": 1, "-3": 0}}, "structure": {"cell": {"a": 3.302, "b": 10.955, "c": 11.208}, "sites": [["La", "4c", 0, 0.1028, 0.25], ["Cu", "4c", 0, 0.8375, 0.25], ["Hf", "8f", 0, 0.3657, 0.0556], ["N", "4a", 0, 0, 0], ["N", "4c", 0, 0.4417, 0.25], ["N", "8f", 0, 0.2634, 0.6051]], "relaxed_in": "r²SCAN", "starting_structure": "a calculated one from the Alexandria database"}, "ground_state": {"method": "r²SCAN", "program": "our DFT code", "energy_above_hull_meV_per_atom": 38, "magnetic_order": "none"}, "notes_on_the_results": {"notes": ["Charges from −1 to −3 were calculated, in a supercell of 80 atoms whose images lie 9.9 Å apart. There, at one mean-value k-point, away from Γ, VASP relaxed twelve defect structures with PBEsol, and then, with r²SCAN, the best at each charge that the defect held. A relaxation stops, often at its first step in the second functional, once it is predicted to gain under 4 meV more in the first or 8 meV in the second, and that gain is counted. One that runs out of steps may have up to 50 meV left. The size correction (after Kumagai and Oba) uses a static permittivity of 37 to 90 by axis, from our DFT code's perturbation theory with r²SCAN. That functional gives this crystal a direct gap of only 0.50 eV, so the permittivity is a rough one, from a coarse k-mesh that avoids the points of high symmetry.", "Aligned by the mean electrostatic potential, HSE06's valence-band top lies 0.56 eV below r²SCAN's, and its conduction-band bottom level with r²SCAN's, whose gap is 0.45 eV with the supercell's settings. These values leave out spin–orbit coupling, which hardly changes the ground state's gap. Unless it is said below, a deep level stays put while those edges move, so its depth changes by that edge's shift.", "The formation energies and levels are from single points in our DFT code with r²SCAN, at the same k-point, on the structures that VASP relaxed: the perfect cell's and the defect's at charges of −1, −2 and −3, and also as the trapped hole distorts it. The elements' energies are our DFT code's too, as the chemical potentials are. The structures, the spins, the orbitals that decide which states count, the band masses and the relaxation that follows a capture are VASP's. So are r²SCAN's own gap and band edges above.", "The level (0/−1) isn't settled: at a charge of 0, its hole might trap itself in so polar a crystal, and no distortion that would trap it was calculated. It isn't known whether the defect can turn positive.", "At a charge of −3, it has 3 N at 1.94 to 2.42 Å, where Hf had 6 N at 2.12 to 2.33 Å (of which 3 N are now 2.77 to 3.18 Å away), and lies 0.8 Å off the site. At a charge of −2, with one unpaired electron and 60% of the atoms' spin on two Cu and one N, it has 3 N at 2.05 to 2.10 Å, where Hf had 6 N at 2.12 to 2.33 Å (of which 3 N are now 3.02 to 3.05 Å away), and lies 0.7 Å off the site. At a charge of −1, it has 2 N at 1.96 Å, where Hf had 6 N at 2.12 to 2.33 Å (of which 4 N are now 2.50 to 3.10 Å away), and lies 0.6 Å off the site.", "By these energies the crystal can't form from N₂ at 1000 K and 1 bar (−1.03 eV for N), so, of the growths that its competing phases allow, the one that needs the least of that gas is taken, whether or not it is the best. These energies put the crystal 38 meV per atom above its competing phases of other formulas, so it is taken as level with them, which narrows the chemical potentials' range or fixes them.", "The following capture's numbers are only for information, and aren't settled, since the energy of one of its two charges isn't. At a charge of −1 the defect can capture an electron from the conduction-band bottom, which frees 0.58 eV. The atoms then move, by 4.8 amu^½ Å in mass-weighted distance, and give 0.22 eV to phonons, so the emission peaks at 0.36 eV. Of that relaxation, 0.12 eV is the correction for the cell's size, mostly for the ions' polarisation beyond it. The motion and its forces are only those within the cell. By the forces that set off that motion, the phonons' mean energy is 46 meV, and so the Huang–Rhys factor is 4.8. That makes the band 0.24 eV wide at half its height in the cold, and 0.28 eV at 300 K. The two states' parabolas cross 0.15 eV up, which is the classical barrier to capture without light. Any error in HSE06's gap passes into these energies. Stiff modes rule the phonons' mean energy, and far softer ones the atoms' motion, so that Huang–Rhys factor can't be trusted. This isn't the light of a transition within Cu's own d or f shells, which wasn't calculated. In our tests in GaN, this method's emission peaks were 0.15 to 0.9 eV too low.", "This method gives each carrier all of its band edge's move from r²SCAN to HSE06, or none of it, though a carrier may really take a part. Carriers that several atoms near the defect share are given none, which may leave the calculated state too low at a charge of −1 and −2. So the energy at a charge of −1 turns on that, and isn't settled. That leaves the list of stable charges and the levels (0/−1), (−1/−2) and (−2/−3) unsettled.", "These further numbers aren't settled. With a calculated band mass of 0.65 free-electron masses, a hydrogen-like model would bind the hole at a charge of 0 by under 0.01 eV.", "These numbers aren't settled, and are only for information. The charges that came out stable are 0, −1, −2 and −3. With the Fermi level at the valence-band top, the formation energy came out at 3.31 eV or less at a charge of 0 and 3.32 eV at −1. A bound isn't a run's energy, but that of the next charge with a weakly bound carrier added. Counted from the valence-band top, the runs put the level (−1/−2) at 0.42 eV and the level (−2/−3) at 0.83 eV.", "The remaining notes are on the crystal's structure and ground state.", "In r²SCAN, a gap as narrow as this crystal's is often half the real one, or less."]}, "run_times": {"this_property": ["Our DFT code, r²SCAN single point (16 atoms, 48 k-points): 12 s on 4 vCPUs (AMD EPYC).", "Our DFT code, HSE06 single point with band energies (16 atoms, 96 k-points, bands at 2 k-points): 3.9 min on 16 vCPUs (AMD EPYC).", "Our DFT code, r²SCAN single point with band energies (16 atoms, 96 k-points, bands at 4 k-points): 17 s on 4 vCPUs (AMD EPYC).", "Our DFT code, r²SCAN DFPT permittivity and Born charges with their ground state (16 atoms, 40 k-points): 3.6 min on 16 vCPUs (AMD EPYC).", "Our DFT code, r²SCAN DFPT Γ-point phonons with their ground state (16 atoms, 40 k-points): 23 min on 16 vCPUs (AMD EPYC).", "pydefect, finite-size charge corrections, 30 runs: 1 to 7 s each on 4 vCPUs, summing to 1.7 min.", "Our DFT code, r²SCAN single point, 5 runs (80 atoms, 1 k-point): from 31 s (charged cell) to 2.2 min (spin-polarised, charged cell) on 4 vCPUs (Intel Xeon), summing to 5.8 min.", "Our DFT code, r²SCAN single point with band energies (16 atoms, 96 k-points, bands at 15 k-points): 23 s on 4 vCPUs (Intel Xeon).", "Its runs, timed or not, include those on the perfect crystal, and any on an element, but not those behind its hull of competing phases."]}}